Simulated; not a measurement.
{"formula": "Y2ZnAl", "space_group": "Fm-3m", "property": "Bader charges", "method": {"name": "r²SCAN, with Bader's analysis of the density", "program": "our DFT code", "known_error": "In our tests on over 100 crystals, our DFT code's and VASP's mean charges of an element differed by 0.01 e in the median, and by about 0.3 e at most, in perchlorates, where our DFT code's match a calculation with all the electrons."}, "notes": ["A Bader charge is not an oxidation state: in a salt it's usually smaller, and in an alloy it also counts how the atoms share the space.", "Our own script averages the atoms' charges, and gives any maximum of the density on a bond between two like atoms of a non-metal or metalloid to those atoms.", "Electrons between the atoms, as in an electride, count as an atom's unless the density has a maximum there."], "values": {"mean_charges_e": {"Y": 1.41, "Zn": -1.17, "Al": -1.65}, "mean_basin_volumes_Å3": {"Y": 17.7, "Zn": 25.8, "Al": 31.4}}, "structure": {"cell": {"a": 7.181}, "sites": [["Y", "8c", 0.25, 0.25, 0.25], ["Zn", "4a", 0, 0, 0], ["Al", "4b", 0.5, 0.5, 0.5]], "relaxed_in": "r²SCAN", "starting_structure": "a calculated one from the Open Quantum Materials Database"}, "ground_state": {"method": "r²SCAN", "program": "our DFT code", "energy_above_hull_meV_per_atom": 5, "magnetic_order": "none"}, "run_times": {"this_property": ["Our DFT code, r²SCAN single point with Bader charges (4 atoms, 13×13×13 k-mesh): 7 s on 4 vCPUs (AMD EPYC)."]}}